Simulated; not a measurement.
{"formula": "EuScGe2O7", "space_group": "C2", "property": "orbital make-up of the electronic states", "method": {"name": "r²SCAN, with Löwdin's projections of the states", "program": "our DFT code", "known_error": "In our tests on 61 crystals, our DFT code and VASP agreed within 0.05 eV on a centre and 1 point on a share nine times in ten, but another choice of orbitals often changes a share by 10 to 60% of itself, and typically moves a centre by 0.1 eV, or by 0.3 for an early metal's d and 0.7 for a metal's p."}, "notes": ["Our DFT code projects the states on free atoms' orbitals, made orthogonal by Löwdin's method, and our own script averages over energy, so counts and shares are approximate.", "The remaining notes are on the crystal's structure and ground state.", "r²SCAN puts Eu's filled 4f levels too high, which narrows the gap of a compound of divalent Eu or closes it, and its volume can be 5% too small. It also binds trivalent Eu too weakly, by about 0.6 eV for each Eu atom beyond its usual error, in our test against measurement.", "Beside the open 4f shell of trivalent Ce, Eu or Yb, the gap in r²SCAN usually opens at the 4f levels, and was 4 to 8 times too narrow in our tests on five oxides.", "r²SCAN can choose the wrong magnetic order, or give one to a crystal that really has none."], "caution": "The crystal's structure or ground state is in some doubt; see the notes after the results.", "structure": {"cell": {"a": 6.917, "b": 8.91, "c": 4.858, "beta": 101.21}, "sites": [["Eu", "2a", 0, 0, 0], ["Sc", "2a", 0, 0.6069, 0], ["Ge", "4c", 0.2245, 0.2898, 0.4151], ["O", "2b", 0, 0.2263, 0.5], ["O", "4c", 0.1066, 0.7961, 0.2686], ["O", "4c", 0.2069, 0.456, 0.2216], ["O", "4c", 0.2342, 0.6377, 0.7939]], "relaxed_in": "r²SCAN", "starting_structure": "a calculated one from the Alexandria database"}, "values": {"filled_shells": null, "shares_of_the_band_edges_percent": null}, "ground_state": {"method": "r²SCAN", "program": "our DFT code", "energy_above_hull_meV_per_atom": 13, "magnetic_order": "ferromagnetic", "kind_of_order_is_decided_in_this_method": false}, "notes_on_the_results": {"notes": ["A run for this analysis departs from the ground state's: the gap between the same k-points is 0.78 eV in place of 0.60. So one of the two isn't converged, or they are in different states. For that reason its figures, which follow, don't count as the crystal's values. Filled states per atom, of the shells that this analysis covers, with their centre, and in brackets their mean energies around the 10% and the 90% mark: Eu 5d, 1.1 electrons at −2.73 eV (−5.02 to −1.09); Eu 4f, 6.0 electrons at −0.79 eV (−1.77 to −0.18); Sc 3d, 1.1 electrons at −2.70 eV (−4.92 to −1.14); Ge 4s, 0.5 electrons at −7.03 eV (−8.43 to −5.25); Ge 4p, 1.0 electrons at −3.98 eV (−5.24 to −2.49); O 2p, 5.0 electrons at −2.27 eV (−5.07 to −0.74). Energies are from the valence-band top, and states are counted down to −12 eV, or −17 for Ge 4s. A shell may have gaps between its marks, and a little weight in a distant band can pull either one far out. The d shells of Eu and Sc are wide enough to take in part of their neighbours' states, so their counts can be too high.", "A run for this analysis departs from the ground state's: the gap between the same k-points is 0.78 eV in place of 0.60. So one of the two isn't converged, or they are in different states. For that reason its figures, which follow, don't count as the crystal's values. States within 0.3 eV of the valence-band top: 73% Eu 4f and 25% O 2p. The highest filled state itself is 72% Eu 4f and 25% O 2p. States within 0.3 eV of the conduction-band bottom: 85% Eu 4f and 13% O 2p. The lowest empty state itself is 84% Eu 4f and 14% O 2p. The analysis covers only Eu 5d, Eu 4f, Sc 3d, Ge 4s, Ge 4p and O 2p, so any other shell, such as the s of Eu and Sc, counts among the other orbitals, however large its part. The other spin's edge lies 0.45 eV below the top and 3.77 eV above the bottom. The top and the bottom have the same spin.", "The remaining notes are on the crystal's structure and ground state.", "Its Eu has a moment of about 6 μB, which marks it as trivalent, or nearly so. The real trivalent ion has no moment in its ground state, since its orbital moment, which is left out here, cancels its spin. r²SCAN also puts its one empty majority-spin 4f level at or just above the Fermi level, which closes any real gap or makes it far too narrow.", "The magnetic order is undecided, since the lowest states are too close to rank with confidence.", "The gap depends on the order: in r²SCAN and on the same k-points, another state, with opposed spins and no net moment, has a gap that is 0.07 eV wider."]}, "run_times": {"this_property": ["Our DFT code, r²SCAN single point with density of states, 2 runs (11 atoms, 1,452-point k-mesh for the density of states, spin-polarised): 2.3 min (576 k-points) and 3.2 min (6×6×6 k-mesh) on 16 vCPUs."]}}